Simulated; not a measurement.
{"formula": "La2AuGaAl6", "space_group": "P4mm", "property": "surface energy and work function", "of": {"face": "(1 0 0)", "terminations": ["LaAuAl3, with LaGaAl3 at 2.18 Å beneath it as cut", "LaGaAl3, with LaAuAl3 at 2.18 Å beneath it as cut"]}, "method": {"name": "r²SCAN on a slab", "program": "dft", "known_error": "In our r²SCAN tests, work functions were 0.2 eV too low on average and up to 0.7 (37 faces of 16 crystals), and five elements' mean surface energies within 21% of measurement; compounds' are untested."}, "notes": ["The surface stress is rough: in our test on one face of a metal, it went from 0.8 to 1.9 N/m with the mesh and the thickness.", "The cut breaks 16.8 La–Al (3.28 to 3.52 Å), 12.6 Al–Al (2.67 to 3.08 Å), 4.2 La–Au (3.37 Å), 4.2 La–Ga (3.33 Å), 2.1 Au–Al (2.58 Å) and 2.1 Ga–Al (2.62 Å) bonds per nm², for the two new faces together.", "The slab's two sides differ, so its energy and stress are their means, and any pair of numbers is in the order of the terminations.", "The slab is bare and stoichiometric. A learned potential (PET-OMat) chose its cut and starting positions, from which r²SCAN relaxed it, with its middle held. A reconstruction may have been missed, and no other thickness was tried.", "The values leave out spin–orbit coupling."], "values": {"mean_surface_energy_J_per_m2": 1.1, "work_function_eV": [4.0, 3.85], "mean_tensile_surface_stress_averaged_over_directions_N_per_m": 1.6, "outer_atoms_move_out_from_slab_middle_A": [{"La": -0.13, "Au": -0.08, "Al": {"least": 0.02, "greatest": 0.14}}, {"La": -0.07, "Ga": 0.06, "Al": {"least": -0.03, "greatest": 0.14}}]}, "structure": {"cell": {"a": 4.352, "c": 10.964}, "sites": [["La", "1a", 0, 0, 0], ["La", "1b", 0.5, 0.5, 0.4956], ["Au", "1a", 0, 0, 0.6219], ["Ga", "1b", 0.5, 0.5, 0.1172], ["Al", "1a", 0, 0, 0.3924], ["Al", "1b", 0.5, 0.5, 0.8889], ["Al", "2c", 0.5, 0, 0.2505], ["Al", "2c", 0.5, 0, 0.7477]], "relaxed_in": "r²SCAN", "starting_structure": "a guess, made by putting other elements into another crystal's structure, and relaxing or resizing it with learned potentials", "slab": {"atoms": 30, "thickness_A": 13.1, "surface_cell": {"a": 4.35, "b": 10.96, "gamma": 90.0}}}, "ground_state": {"method": "r²SCAN", "program": "dft", "energy_above_hull_meV_per_atom": 0, "magnetic_order": "none"}, "run_times": {"this_property": ["The learned potential PET-OMat, first guess at the structure, which DFT may not use (10 atoms): 18 s on 4 vCPUs (AMD EPYC).", "The learned potential PET-OMat, screening and relaxations of candidate slabs, 3 runs (at most 112 atoms): from 29 s (1 face) to 3.5 min (12 faces) on 16 vCPUs (AMD EPYC), summing to 4.7 min.", "r²SCAN relaxation in a fixed cell, 4 runs (cell with vacuum): from 8 s (10 atoms, 81 k-points, 4 steps) to 78 s (30 atoms, 36 k-points, 6 steps) on 16 vCPUs, summing to 2.4 min.", "r²SCAN single point, 7 runs: from 13 s (10 atoms, 975 k-points) to 75 s (40 atoms, 45 k-points, cell with vacuum) on 16 vCPUs, summing to 4.6 min.", "r²SCAN single point (10 atoms, 169 k-points, cell with vacuum): 43 s on 4 vCPUs (Intel Xeon).", "Together these used 3.2 vCPU-hours.", "These runs were for 4 cuts of its faces together."]}}